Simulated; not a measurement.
{"material": "amorphous SiO₂/largely crystalline HfO₂ with an oxide layer of 50% Ca and 50% Y", "family": "dipole layers between amorphous silica and largely crystalline hafnia", "design": {"dopant": "Ca", "codopant": "Y", "share": 50}, "added_cations_1e14_per_cm2": {"Ca": 3.63, "Y": 3.63}, "method": "Learned potentials made this structure. NEP89 quenched the two films, and PET-MAD relaxed them, and then, with every mass set to 25 u, melted the middle of the stack at 5000 K, held it at 3200 K for 4.5 ps, cooled it to 1400 K in 9 ps and then to 100 K, and relaxed it. r²SCAN at 500 eV (PAW, Γ point, dipole correction) then relaxed it for up to 12 steps, towards 0.12 eV/Å. Atoms tagged 0 stayed where the potentials put them, and those tagged 2 moved as one body. The undoped stacks' and crystalline oxides' values were calculated beforehand in the DFT code, with the same PAW files. A threshold shift is the vacuum step of a blank, which is the same stack with a layer of HfO₂, less this stack's.", "check_against_measurements": "This method missed its check: for six elements, differences between mean shifts were 0.32 V off, where 0.25 was allowed and predicting no change gives 0.44. That supports a large change's direction, and not its size. The other quantities are unchecked. No measured shift was compared for Ca. Measured with Y alone, in other stacks: −0.14 V for 0.1 nm of its oxide, and −0.22 V for 0.7 nm (Zheng et al., IEEE Transactions on Electron Devices, 2022).", "limits": "There is no silicon channel, gate metal or fixed charge, and the layer was put at the interface by hand. The potentials have no explicit long-range electrostatics. PET-MAD's energies favour large dipoles more than r²SCAN's do, so it probably exaggerates differences between layers. The slab's free faces can set its gap. The melt's height is fixed by an assumed volume for each oxide, which the added thickness mostly repeats.", "note": "This is one small glass. Its step scatters from glass to glass by 0.6 to 1.2 V, depending on the layer, so only the mean of many is a prediction. A state's shares are as the DFT code divides it among the atoms, and another division would give other shares.", "zero_of_the_shifts": "The blank only adds HfO₂ to HfO₂, which should shift nothing, yet its vacuum step lies 0.26 ± 0.05 V from that of the stack with no layer, for an unknown cause. So the zero of these shifts is unsure by about that much, and those from the blank were mostly more negative than the measured ones.", "threshold_shift_of_all_cells_V": {"mean": -0.735, "standard_error": 0.08, "cells": 128, "mean_from_the_stack_with_no_layer": -0.47}, "r2SCAN": {"vacuum_step_hafnia_less_silica_eV": -1.959, "slab_gap_eV": 3.644, "highest_filled_state_shares": {"O": 0.94, "Si": 0.04, "Hf": 0.0, "Y": 0.0, "Ca": 0.02}, "lowest_empty_state_shares": {"O": 0.43, "Si": 0.0, "Hf": 0.54, "Y": 0.02, "Ca": 0.01}, "threshold_shift_V": 0.459, "largest_force_left_eV_per_angstrom": 0.219, "dopants": {"Ca": {"effective_coordination_number": 4.2, "oxygen_bond_angstrom": 2.339, "share_of_its_oxygens_on_Si": 0.76, "share_of_its_oxygens_on_Hf": 0.24}, "Y": {"effective_coordination_number": 5.61, "oxygen_bond_angstrom": 2.261, "share_of_its_oxygens_on_Si": 0.45, "share_of_its_oxygens_on_Hf": 0.55}}, "Si_O_Si_bridges": 42, "oxygens_on_one_Si": 12, "O_O_bonds": 0}, "structure_from_the_learned_potentials": {"cell_angstrom": [10.5, 10.5, 29.0], "elements": "O Si O O O O Si O O O Si O O O Si O O Si O Si O Si O O O Si O Si Si O Si Si O O O O Si O O O O O Si O O O O O Si Si Si Si O O O O O O O O Si O O Si Si Si O O Si O Si O O Hf O Hf Hf Hf Hf O Hf O Hf Hf O O Hf O Hf O Hf O Hf O O Hf O O O Hf O Hf O O O O O O O O O O Hf O O O O O O O O O O O Hf Hf Hf O Hf O O Hf O O O O Hf O Hf O Hf O O O O O O Y Ca O Y O O O Ca O Y Ca O Y Ca O", "tags": "010100001001101001000101011101000010001111011110110101011011111010010011112211221221121212112222111112212221122121222111122212211112121112222121111111111111111111", "positions_angstrom": [[2.121, 7.28, 5.259], [6.701, 9.362, 9.761], [10.264, 1.556, 7.994], [5.899, 8.308, 15.512], [2.691, 8.242, 7.748], [8.355, 8.876, 6.813], [4.831, 10.38, 6.142], [0.05, 10.174, 6.033], [5.749, 1.814, 11.853], [6.27, 8.581, 8.381], [0.687, 0.964, 6.77], [1.126, 2.14, 10.041], [0.034, 5.103, 14.061], [10.127, 7.461, 5.63], [1.763, 8.338, 11.235], [0.096, 8.623, 8.046], [5.405, 4.219, 6.409], [6.013, 5.521, 10.079], [1.073, 3.748, 7.599], [0.381, 2.865, 8.753], [3.674, 9.359, 5.564], [8.601, 4.21, 10.438], [3.021, 3.514, 5.736], [7.875, 8.679, 10.569], [0.8, 4.905, 5.275], [6.312, 7.6, 14.121], [5.102, 4.788, 15.917], [4.894, 3.254, 11.997], [0.868, 6.426, 5.842], [5.594, 4.244, 10.95], [1.425, 3.586, 6.023], [3.498, 0.993, 8.365], [4.831, 1.484, 5.668], [4.603, 10.494, 7.735], [6.92, 0.507, 9.675], [6.742, 6.724, 6.651], [9.913, 8.779, 6.583], [4.023, 2.496, 7.967], [3.329, 0.857, 9.949], [9.628, 2.626, 13.374], [8.113, 0.746, 12.029], [7.628, 5.385, 9.876], [6.857, 8.356, 6.895], [5.402, 6.299, 13.816], [3.318, 8.141, 11.753], [9.868, 3.938, 9.468], [7.812, 2.811, 10.472], [1.055, 6.288, 7.461], [4.922, 8.16, 11.527], [4.573, 5.045, 14.395], [1.317, 7.613, 8.351], [8.77, 1.198, 13.48], [0.813, 2.128, 5.62], [9.785, 0.005, 13.765], [2.126, 0.716, 7.513], [1.939, 1.113, 12.395], [3.351, 3.221, 11.873], [6.137, 9.443, 5.899], [8.998, 4.677, 11.954], [1.471, 7.363, 9.947], [1.934, 0.914, 10.8], [5.264, 3.729, 13.589], [5.256, 9.373, 10.56], [5.452, 5.758, 7.022], [7.113, 1.46, 10.953], [3.242, 7.932, 6.23], [4.287, 6.706, 6.415], [5.513, 6.789, 10.944], [4.372, 2.923, 6.424], [5.309, 5.519, 8.628], [9.268, 4.236, 13.502], [8.097, 4.392, 14.611], [4.226, 9.587, 20.181], [6.366, 2.911, 19.715], [2.522, 3.322, 21.72], [4.273, 4.736, 22.206], [4.147, 8.665, 16.471], [9.507, 3.733, 19.515], [4.272, 9.983, 22.219], [6.027, 5.848, 21.926], [6.024, 8.932, 19.449], [9.521, 3.318, 21.724], [0.772, 4.733, 22.206], [0.934, 5.729, 18.337], [2.996, 5.114, 14.137], [2.522, 0.596, 21.923], [9.654, 0.43, 19.259], [4.271, 8.609, 23.691], [0.54, 8.878, 17.22], [7.768, 3.361, 23.679], [0.976, 2.315, 17.154], [4.917, 1.614, 15.661], [9.523, 2.067, 23.308], [2.522, 8.57, 21.736], [4.269, 3.364, 23.677], [0.774, 9.982, 22.219], [9.216, 9.035, 18.151], [4.678, 7.729, 18.418], [0.662, 9.962, 20.128], [9.099, 7.753, 19.709], [0.374, 6.709, 16.613], [7.774, 4.734, 22.209], [0.772, 6.168, 23.737], [0.688, 7.708, 19.052], [4.273, 0.925, 23.736], [6.02, 3.324, 21.722], [6.02, 8.571, 21.736], [2.371, 4.167, 17.901], [6.038, 2.896, 17.724], [0.773, 0.924, 23.738], [0.775, 3.362, 23.677], [2.705, 1.684, 18.004], [2.523, 7.315, 23.315], [0.044, 0.491, 17.339], [7.778, 6.168, 23.74], [9.522, 0.591, 21.928], [6.025, 0.596, 21.926], [0.889, 4.506, 20.11], [7.221, 7.354, 19.369], [4.572, 1.884, 19.656], [3.25, 6.944, 16.186], [9.524, 5.846, 21.922], [9.521, 8.567, 21.735], [4.272, 6.169, 23.735], [2.679, 8.364, 19.563], [7.771, 9.981, 22.221], [6.023, 2.072, 23.307], [7.631, 4.437, 20.107], [2.797, 3.069, 19.633], [7.873, 9.862, 20.106], [0.818, 8.79, 15.301], [2.523, 2.072, 23.305], [5.5, 10.077, 17.763], [2.521, 5.848, 21.921], [8.209, 2.022, 19.376], [2.691, 6.428, 19.152], [4.639, 1.335, 17.575], [7.773, 0.922, 23.741], [9.524, 7.314, 23.315], [0.773, 8.609, 23.691], [6.024, 7.317, 23.317], [4.369, 4.387, 19.902], [7.768, 8.608, 23.693], [2.473, 9.262, 17.754], [0.894, 7.977, 12.554], [1.419, 2.048, 15.27], [10.194, 3.896, 17.533], [6.524, 3.055, 15.495], [9.069, 8.673, 12.38], [5.719, 8.603, 12.925], [1.565, 6.777, 14.599], [0.39, 2.12, 19.351], [7.497, 1.362, 14.464], [9.484, 5.861, 19.017], [1.73, 3.322, 13.305], [7.905, 7.418, 14.059], [4.258, 5.601, 17.884], [5.372, 0.243, 13.949], [1.393, 9.843, 10.679], [1.475, 0.087, 14.258], [8.857, 6.164, 15.755], [3.493, 9.781, 14.965]]}, "structure_after_r2SCAN": {"cell_angstrom": [10.5, 10.5, 29.0], "elements": "O Si O O O O Si O O O Si O O O Si O O Si O Si O Si O O O Si O Si Si O Si Si O O O O Si O O O O O Si O O O O O Si Si Si Si O O O O O O O O Si O O Si Si Si O O Si O Si O O Hf O Hf Hf Hf Hf O Hf O Hf Hf O O Hf O Hf O Hf O Hf O O Hf O O O Hf O Hf O O O O O O O O O O Hf O O O O O O O O O O O Hf Hf Hf O Hf O O Hf O O O O Hf O Hf O Hf O O O O O O Y Ca O Y O O O Ca O Y Ca O Y Ca O", "tags": "010100001001101001000101011101000010001111011110110101011011111010010011112211221221121212112222111112212221122121222111122212211112121112222121111111111111111111", "positions_angstrom": [[2.121, 7.28, 5.259], [6.696, 9.445, 9.704], [10.264, 1.556, 7.994], [5.67, 7.857, 15.503], [2.691, 8.242, 7.748], [8.355, 8.876, 6.813], [4.831, 10.38, 6.142], [0.05, 10.174, 6.033], [5.639, 1.913, 11.436], [6.27, 8.581, 8.381], [0.687, 0.964, 6.77], [1.099, 2.127, 10.065], [-0.054, 4.97, 13.706], [10.127, 7.461, 5.63], [1.723, 8.37, 11.162], [0.096, 8.623, 8.046], [5.405, 4.219, 6.409], [6.059, 5.667, 10.029], [1.073, 3.748, 7.599], [0.381, 2.865, 8.753], [3.674, 9.359, 5.564], [8.485, 4.234, 10.249], [3.021, 3.514, 5.736], [7.859, 8.814, 10.557], [0.8, 4.905, 5.275], [6.127, 7.472, 14.009], [4.929, 4.699, 15.629], [4.795, 3.324, 11.701], [0.868, 6.426, 5.842], [5.643, 4.464, 10.984], [1.425, 3.586, 6.023], [3.498, 0.993, 8.365], [4.831, 1.484, 5.668], [4.603, 10.494, 7.735], [6.884, 0.545, 9.382], [6.742, 6.724, 6.651], [9.913, 8.779, 6.583], [4.023, 2.496, 7.967], [3.33, 0.802, 9.929], [9.52, 2.541, 13.339], [8.129, 1.123, 11.605], [7.674, 5.573, 9.785], [6.857, 8.356, 6.895], [5.227, 6.214, 13.5], [3.287, 8.259, 11.642], [9.872, 3.939, 9.471], [7.549, 2.98, 9.881], [1.055, 6.288, 7.461], [4.893, 8.265, 11.459], [4.404, 4.966, 14.111], [1.317, 7.613, 8.351], [8.583, 1.187, 13.158], [0.813, 2.128, 5.62], [9.548, -0.07, 13.391], [2.126, 0.716, 7.513], [2.161, 1.026, 12.345], [3.259, 3.308, 11.478], [6.137, 9.443, 5.899], [8.672, 4.452, 11.843], [1.461, 7.341, 9.931], [1.941, 0.89, 10.75], [5.06, 3.61, 13.351], [5.293, 9.541, 10.593], [5.452, 5.758, 7.022], [7.026, 1.63, 10.553], [3.242, 7.932, 6.23], [4.287, 6.706, 6.415], [5.538, 6.972, 10.804], [4.372, 2.923, 6.424], [5.309, 5.519, 8.628], [9.106, 4.135, 13.379], [7.961, 4.328, 14.514], [3.834, 9.357, 19.829], [5.966, 2.653, 19.342], [2.106, 3.055, 21.344], [3.856, 4.469, 21.83], [3.864, 8.446, 16.199], [9.099, 3.522, 19.12], [3.856, 9.716, 21.843], [5.61, 5.581, 21.549], [5.645, 8.707, 19.105], [9.105, 3.051, 21.348], [0.356, 4.466, 21.83], [0.558, 5.488, 17.971], [2.832, 5.027, 13.835], [2.106, 0.329, 21.547], [9.26, 0.226, 18.859], [3.855, 8.342, 23.315], [0.21, 8.677, 16.913], [7.352, 3.094, 23.302], [0.626, 2.124, 16.793], [4.639, 1.505, 15.268], [9.107, 1.8, 22.932], [2.105, 8.303, 21.36], [3.853, 3.097, 23.3], [0.357, 9.715, 21.843], [8.841, 8.776, 17.752], [4.284, 7.481, 18.168], [0.197, 9.723, 19.751], [8.731, 7.538, 19.333], [0.028, 6.533, 16.288], [7.358, 4.467, 21.833], [0.356, 5.901, 23.36], [0.324, 7.448, 18.754], [3.857, 0.658, 23.36], [5.603, 3.057, 21.346], [5.604, 8.304, 21.36], [1.973, 3.879, 17.543], [5.626, 2.71, 17.374], [0.357, 0.657, 23.361], [0.359, 3.095, 23.3], [2.329, 1.408, 17.635], [2.106, 7.048, 22.939], [-0.302, 0.279, 16.975], [7.362, 5.901, 23.363], [9.106, 0.324, 21.552], [5.608, 0.329, 21.549], [0.43, 4.321, 19.745], [6.848, 7.134, 18.98], [4.186, 1.627, 19.266], [2.927, 6.733, 15.924], [9.108, 5.579, 21.545], [9.104, 8.3, 21.358], [3.856, 5.902, 23.359], [2.344, 8.061, 19.21], [7.355, 9.714, 21.845], [5.607, 1.805, 22.93], [7.221, 4.19, 19.732], [2.423, 2.773, 19.265], [7.489, 9.627, 19.727], [0.51, 8.645, 15.019], [2.107, 1.805, 22.929], [5.109, 9.878, 17.425], [2.105, 5.581, 21.544], [7.811, 1.792, 18.954], [2.317, 6.131, 18.78], [4.255, 1.137, 17.138], [7.357, 0.656, 23.365], [9.108, 7.047, 22.939], [0.356, 8.342, 23.315], [5.608, 7.05, 22.941], [3.954, 4.122, 19.561], [7.352, 8.341, 23.316], [2.137, 9.014, 17.453], [0.85, 7.985, 12.458], [1.212, 1.89, 14.972], [9.808, 3.672, 17.17], [6.314, 2.906, 15.196], [8.976, 8.454, 12.345], [5.584, 8.624, 12.932], [1.3, 6.616, 14.344], [0.003, 1.911, 18.999], [7.242, 1.273, 14.06], [9.039, 5.661, 18.524], [1.633, 3.257, 13.002], [7.719, 7.303, 13.958], [3.921, 5.355, 17.548], [4.833, 0.359, 13.385], [1.306, 9.865, 10.628], [1.211, -0.077, 14.009], [8.347, 6.118, 15.86], [3.257, 9.63, 14.75]]}, "run_times": ["melt and quench of 2 cells with the learned potential PET-MAD, 64 runs (162 atoms): 2,284 to 5,014 s each on 4 vCPUs (AMD EPYC, Intel Xeon).", "r²SCAN relaxation, 128 runs (162 atoms): 101 to 951 s each on 16 vCPUs (AMD EPYC, Intel Xeon).", "HSE06 single point, 4 runs (162 atoms): 421 to 576 s each on 16 vCPUs (AMD EPYC)."]}